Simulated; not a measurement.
{"formula": "Hg4BeSe5", "space_group": "I-4", "property": "Pockels effect", "method": {"name": "r²SCAN perturbation theory for χ⁽²⁾, the Raman tensors and the Born charges, and r²SCAN+rVV10 finite displacements for the vibrations at Γ, in a clamped cell at 0 K and at low optical frequency", "program": "The DFT code, with our own scripts for combining those by Veithen, Gonze and Ghosez's formula", "known_error": "The error of these figures isn't known, since our tests against measurement counted no such run."}, "notes": ["The remaining notes are on the crystal's structure and ground state.", "With spin–orbit coupling a gap in r²SCAN+rVV10 is usually too narrow, so it needn't be nearer the real one than the gap without."], "caution": "Some of these results are doubtful; see the notes after them.", "structure": {"cell": {"a": 9.336, "c": 5.957}, "sites": [["Hg", "8g", 0.1011, 0.2874, 0.4983], ["Be", "2a", 0, 0, 0], ["Se", "2c", 0, 0.5, 0.25], ["Se", "8g", 0.0843, 0.8201, 0.789]], "relaxed_in": "r²SCAN+rVV10", "starting_structure": "a calculated one, made by putting other elements into a structure from the Materials Project or the Crystallography Open Database and relaxing it with the learned potential PET-OMat"}, "values": {"largest_r_pm_per_V": null, "largest_n3r_pm_per_V": null, "largest_n3r_over_the_permittivity_along_the_field_pm_per_V": null}, "ground_state": {"method": "r²SCAN+rVV10", "program": "dft", "energy_above_hull_meV_per_atom": 35, "magnetic_order": "none"}, "notes_on_the_results": {"notes": ["This run failed a check, so its figures are only in these notes, as calculated, and aren't given as values. In r²SCAN+rVV10 the gap is only 0.12 eV, under our limit of 0.3 eV, below which a response of third order may be far off. In r²SCAN+rVV10 the least direct gap is only 0.12 eV, under our limit of 0.7 eV, below which a response of third order depends strongly on the gap, and may not be converged. In r²SCAN+rVV10 the least direct gap is only 0.12 eV, under our limit of 0.3 eV, below which the response to a field may not be converged.", "The electrons' response keeps r²SCAN's own gap, which is about 0.2 eV on its k-mesh, though a mesh can miss the band edges. The cell is clamped, as above its acoustic resonances, so the part that a piezoelectric strain adds is left out.", "r in pm/V, with its electrons' and its ions' parts in brackets, and x, y and z along a, b and c: r₄₁ = −11.0 (−3.20, −7.82), r₅₁ = −7.70 (−2.81, −4.89), r₆₃ = −7.19 (−3.10, −4.08), r₁₃ = −6.37 (−2.72, −3.65), and symmetry gives the rest.", "The largest coefficient for any polarisation of the light and direction of the field is 14.4 pm/V, for light polarised at θ = 49° from z and φ = 24° from x, and a field at θ = 68° from z and φ = 31° from x. The clamped permittivity along that field is 23.1.", "Of that coefficient, taken as positive, the electrons give +4.77 pm/V and the ions +9.62. The ions' largest parts come from the vibrations at 47 cm⁻¹ (+4.59 pm/V, with its kinetic energy 78% on Hg and 20% on Se), 25 cm⁻¹ (+3.69 pm/V, with 87% on Hg and 13% on Se) and 110 cm⁻¹ (+2.37 pm/V, with 59% on Se and 40% on Hg).", "The electrons' refractive index n at low frequency is 3.455 for light polarised across c and 3.402 along it. A field E changes the refractive index n by −n³rE/2.", "The product n³r reaches 582 pm/V, for about the same light and field as r.", "The ratio of n³r to the clamped permittivity along the field reaches 25.3 pm/V, for about the same light and field as r.", "Spin–orbit coupling, which this response leaves out, closes the crystal's calculated gap, and if it closes the real one these values don't hold.", "The remaining notes are on the crystal's structure and ground state.", "In r²SCAN+rVV10, a gap as narrow as this crystal's is often half the real one, or less."]}, "run_times": {"this_property": ["r²SCAN DFPT Raman tensors and χ⁽²⁾ with their ground state (10 atoms, 4×4×4 k-mesh, 8×8×8 k-mesh for the density and further k-points of its own for the field's response): 25 min on 16 vCPUs (AMD EPYC).", "r²SCAN+rVV10 finite-difference Γ-point phonons with their ground state (10 atoms, 160 k-points): 3.5 min on 16 vCPUs (AMD EPYC).", "r²SCAN DFPT permittivity and Born charges with their ground state (10 atoms, 160 k-points, 10×10×10 k-mesh for the density and further k-points of its own for the field's response): 3.4 min on 16 vCPUs (AMD EPYC).", "Together these used 8.4 vCPU-hours."]}}